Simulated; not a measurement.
{"formula": "MgSiN2", "space_group": "Pna2_1", "property": "band gap's change with temperature", "method": {"name": "the non-adiabatic theory of Allen, Heine and Cardona, with r²SCAN's electrons and harmonic phonons from displaced atoms in a supercell, and a learned potential's thermal expansion", "program": "VASP 6.6.1, with our DFT code for the Born charges, the electronic permittivity and the expansion's effect on the gap; UPET 0.3.1 for the learned potentials; phonopy 4.13.0 to test the phonons; and our own scripts for the force constants, the longest polar waves, Fröhlich's estimate and the expansion", "known_error": "In our tests on tetrahedral group IV, III–V and II–VI semiconductors, 12 slopes near 300 K were typically 12% off measurement, mostly too gentle, and 15 zero-point shifts 40% off (most against the values in Miglio et al., arXiv:2011.12765), mostly too large in size, but other crystals may err far more: in LiH the method missed nearly all of the gap's measured fall from 0 to 300 K."}, "notes": ["Each shift, and each change of the cell, is from the static crystal, whose atoms are at rest. A band edge's shift is positive upward in energy. The edges' wave vectors are the ground state's, and a real or warm crystal may order its valleys otherwise. Excitons, spin–orbit coupling and the phonons' anharmonicity are left out.", "The thermal expansion is by the quasi-harmonic approximation to first order, in the learned potential PET-OMAD, on a structure that the potential relaxed and DFT didn't. Its strains are put on the cell that is given, and DFT gives their effect on the gap.", "Such potentials' expansions are typically 10 to 20% off measurement, and sometimes far more, and they often err on which axis expands more.", "The phonons were calculated in one supercell, of 64 atoms and with one wave vector for its electrons, and interpolated to a mesh of 14×12×16, with a correction for longer polar waves.", "A broadening of the levels by 20 meV leaves the polar phonons' part of the slope unsure by about 20%, and usually too steep.", "The interpolation has the atoms' dipoles but not their quadrupoles, which overstates the piezoelectric coupling to sound, and can steepen the gap's fall by a few hundredths of a meV/K.", "Fröhlich's binding, αħω, is what the field of the polar phonons alone would give a carrier at its band edge, and is only for comparison. Its mass is the square of the mean of √m over directions and over the edge's bands, a polar phonon's energy from the edge.", "A band edge's k is in the reciprocal vectors of the cell that is given.", "The gap at 300 K is the ground state's gap plus the shift, so it has that gap's error.", "The remaining notes are on the crystal's structure and ground state.", "The gap in r²SCAN is typically 20 to 30% too narrow, by our tests."], "caution": "The crystal's structure or ground state is in some doubt; see the notes after the results.", "structure": {"cell": {"a": 5.272, "b": 6.453, "c": 4.985}, "sites": [["Mg", "4a", 0.0846, 0.1228, 0], ["Si", "4a", 0.0701, 0.6254, 0.0124], ["N", "4a", 0.0484, 0.5953, 0.3594], ["N", "4a", 0.1094, 0.1557, 0.4229]], "relaxed_in": "r²SCAN", "starting_structure": "a calculated one from the Materials Project"}, "values": {"slope_at_300_K_meV_per_K": -0.59, "zero_point_shift_meV": -508, "shift_at_300_K_meV": -589, "change_from_0_to_300_K_meV": -81, "band_gap_at_300_K_in_r²SCAN_eV": 4.17, "by_vibrations_at_a_fixed_lattice": {"slope_at_300_K_meV_per_K": -0.47, "zero_point_shift_meV": -424, "shift_at_300_K_meV": -492}, "by_thermal_expansion": {"slope_at_300_K_meV_per_K": -0.11, "zero_point_shift_meV": -84, "shift_at_300_K_meV": -98}, "valence_edge_at_a_fixed_lattice": {"at": "the zone-boundary point k = (0, 0.5, 0.5)", "slope_at_300_K_meV_per_K": 0.21, "zero_point_shift_meV": 234, "shift_at_300_K_meV": 264}, "conduction_edge_at_a_fixed_lattice": {"at": "Γ", "slope_at_300_K_meV_per_K": -0.26, "zero_point_shift_meV": -190, "shift_at_300_K_meV": -227}, "frohlich_coupling": {"hole": 1.9, "electron": 0.87}, "frohlich_binding_meV": {"hole": 200, "electron": 91}, "frohlich_mass_m_e": {"hole": 1.8, "electron": 0.37}, "mean_electronic_permittivity": 4.1, "mean_static_permittivity": 8.3, "mean_polar_phonon_meV": 105, "mean_phonon_meV": 66, "rms_displacement_along_one_axis_pm": {"N": {"0 K": 4.9, "300 K": 6.1}, "Mg": {"0 K": 4.9, "300 K": 6.8}, "Si": {"0 K": 3.8, "300 K": 5.1}}, "volume_change_in_a_learned_potential_percent": {"0 K": 0.9, "300 K": 1.04}, "axes_change_at_300_K_in_a_learned_potential_percent": {"a": 0.27, "b": 0.43, "c": 0.35}}, "measured": ["Measured: band gap 5.6 eV (wurtzite-type superstructure, orthorhombic, powder, X-ray absorption and emission spectroscopy).", "Measured: band gap 5.6 eV (X-ray emission and absorption).", "Measured: static permittivity 10 (powder).", "Measured: static permittivity 9.5 (powder)."], "ground_state": {"method": "r²SCAN", "program": "our DFT code", "energy_above_hull_meV_per_atom": 0, "band_gap_eV": 4.76, "magnetic_order": "none"}, "notes_on_the_results": {"notes": ["A second learned potential, PET-MAD, gives its own expansion, likewise of a structure that it relaxed, which moves the gap by −88 meV at 0 K and −104 meV at 300 K, with a slope of −0.124 meV/K.", "Halving that mesh moves the shifts at 0 and 300 K by 9 and 5 meV, and the slope by 0.02 meV/K.", "In VASP's runs for the vibrations, the gap between the wave vectors of the ground state's edges is 4.78 eV before any shift.", "The remaining notes are on the crystal's structure and ground state.", "Learned potentials relaxed some other structures of this formula and put them higher, and DFT didn't calculate them, so one may still be lower."]}, "run_times": {"this_property": ["Our DFT code, r²SCAN single point, 8 runs (16 atoms): from 10 s (72 k-points) to 22 s (240 k-points) on 4 vCPUs (AMD EPYC), summing to 2.4 min.", "Our DFT code, r²SCAN DFPT permittivity and Born charges with their ground state (16 atoms, 72 k-points, further k-points of its own for the field's response): 10 s on 16 vCPUs (AMD EPYC).", "The learned potential PET-OMAD, relaxation, and quasi-harmonic phonons in supercells (16-atom unit cell): 4.4 min on 4 vCPUs (AMD EPYC).", "Our DFT code, r²SCAN single point with band energies, 7 runs (16 atoms, 72 k-points, bands at 57 k-points): 15 to 21 s each on 4 vCPUs (AMD EPYC), summing to 2.0 min.", "The learned potential PET-MAD, relaxation, and quasi-harmonic phonons in supercells (16-atom unit cell): 5.2 min on 4 vCPUs (AMD EPYC)."]}}